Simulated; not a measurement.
{"formula": "Ca4MgAu", "space_group": "C2/c", "property": "plasma frequency and Fermi velocity", "method": {"name": "r²SCAN", "program": "The DFT code and BoltzTraP2 26.3.1", "known_error": "In our tests on 28 metals, its plasma frequencies missed the measured ones by 13% in the median and were mostly too high, most of all in the magnets Fe and FeSn, at 1.7 and 2.6 times the measured."}, "notes": ["BoltzTraP2 interpolated the bands from 8715 irreducible k-points. The sums over the Fermi surface are at 300 K, without spin–orbit coupling. The plasma frequency is Drude's, unscreened. All electrons are taken to have one mean free path λ, which isn't calculated. Correlations that make electrons heavier are left out."], "values": {"plasma_frequency_eV": 3.24, "rms_fermi_velocity_1e5_m_per_s": 4.09, "resistivity_times_mean_free_path_1e-16_ohm_m2": 20.4, "lowest_plasma_frequency_eV": 2.99, "highest_plasma_frequency_eV": 3.55, "resistivity_times_mean_free_path_along_best_axis_1e-16_ohm_m2": 17.4, "resistivity_times_mean_free_path_along_worst_axis_1e-16_ohm_m2": 23.5}, "structure": {"cell": {"a": 9.494, "b": 13.898, "c": 6.501, "beta": 110.32}, "sites": [["Ca", "8f", 0.1096, 0.1711, 0.0567], ["Ca", "8f", 0.2169, 0.4196, 0.364], ["Mg", "4e", 0, 0.6231, 0.25], ["Au", "4e", 0, 0.0009, 0.25]], "relaxed_in": "r²SCAN", "starting_structure": "a calculated one from the Alexandria database"}, "ground_state": {"method": "r²SCAN", "program": "dft", "energy_above_hull_meV_per_atom": 71, "magnetic_order": "none"}, "notes_on_the_results": {"notes": ["The plasma frequency is 3.55 eV at 6° from the normal to the bc plane, 3.15 along b and 2.99 at 6° from c, with a root mean square of 3.24. On their own k-mesh, these sums have 0.80 states per eV and atom at the Fermi level.", "The resistivity times λ is 17.4 × 10⁻¹⁶ Ω m² at 8° from the normal to the bc plane, 21.3 along b and 23.5 at 8° from c, with a harmonic mean of 20.4.", "The remaining notes are on the crystal's structure and ground state.", "The crystal lies 71 meV per atom above another structure of this formula, one from Alexandria in space group F-43m."]}, "run_times": {"this_property": ["r²SCAN single point with band energies, 17 runs (12 atoms, 120 k-points): from 18 s (bands at 64 k-points) to 98 s (bands at 1,501 k-points) on 16 vCPUs (Intel Xeon), summing to 17 min.", "BoltzTraP2, band interpolation and Boltzmann transport, 5 runs (12 atoms): from 2 s (8 bands, 64 irreducible k-points) to 58 s (9 bands, 3,002 irreducible k-points) on 4 vCPUs (AMD EPYC), summing to 75 s.", "BoltzTraP2, band interpolation and Boltzmann transport (12 atoms, 9 bands, 8,715 irreducible k-points): 3.6 min on 32 vCPUs (AMD EPYC).", "Together these used 6.4 vCPU-hours."]}}